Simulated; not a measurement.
{"formula": "Cu3V2O8", "space_group": "P2_1/c", "property": "orbital make-up of the electronic states", "method": {"name": "r²SCAN, with Löwdin's projections of the states", "program": "our DFT code", "known_error": "In our tests on 61 crystals, our DFT code and VASP agreed within 0.05 eV on a centre and 1 point on a share nine times in ten, but another choice of orbitals often changes a share by 10 to 60% of itself, and typically moves a centre by 0.1 eV, or by 0.3 for an early metal's d and 0.7 for a metal's p."}, "notes": ["Our DFT code projects the states on free atoms' orbitals, made orthogonal by Löwdin's method, and our own script averages over energy, so counts and shares are approximate.", "A shell's centre is the mean energy of the middle 80% of its filled states, over all its element's atoms, and its marks are the means around their 10% and 90% points. Its count includes its share of the bonds, so a formally empty shell has one too.", "What a shell has below the lowest energy that is counted, as in the 2s bands of N, O and F, is left out, so its count can be short.", "Energies are from the valence-band top, and states are counted down to −12 eV. A shell may have gaps between its marks, so its centre is a mean and needn't be a level. Weight in a distant band can pull a mark far out, and the centre too.", "The shares of the highest filled and the lowest empty state are means over any states that are degenerate with them. Those within 0.3 eV can differ, since a flatter band nearby can outweigh that state.", "The rest of the states lies in shells that aren't named, such as most elements' outer s, or in no orbital, as between the atoms. Most metals' empty p shells aren't projected on, so their neighbours' counts and shares take in part of that weight.", "The remaining notes are on the crystal's structure and ground state.", "r²SCAN can choose the wrong magnetic order, or give one to a crystal that really has none."], "caution": "The crystal's structure or ground state is in some doubt; see the notes after the results.", "values": {"filled_shells": {"Cu 3d": {"electrons_per_atom": 9.2, "centre_eV": -2.22, "lower_mark_eV": -4.9, "upper_mark_eV": -0.7}, "V 3d": {"electrons_per_atom": 2.9, "centre_eV": -3.95, "lower_mark_eV": -5.8, "upper_mark_eV": -1.3}, "O 2p": {"electrons_per_atom": 4.9, "centre_eV": -3.43, "lower_mark_eV": -5.6, "upper_mark_eV": -0.9}}, "shares_within_0.3_eV_of_the_valence_band_top_percent": {"O 2p": 49, "Cu 3d": 43, "V 3d": 5, "the rest": 3}, "shares_within_0.3_eV_of_the_conduction_band_bottom_percent": {"Cu 3d": 55, "O 2p": 23, "V 3d": 16, "the rest": 6}, "shares_of_the_highest_filled_state_percent": {"O 2p": 60, "Cu 3d": 34, "V 3d": 4, "the rest": 2}, "shares_of_the_lowest_empty_state_percent": {"Cu 3d": 55, "O 2p": 19, "V 3d": 19, "the rest": 6}}, "structure": {"cell": {"a": 6.225, "b": 7.925, "c": 6.446, "beta": 110.2}, "sites": [["Cu", "2a", 0, 0, 0], ["Cu", "4e", 0.263, 0.2434, 0.3946], ["V", "4e", 0.2543, 0.6168, 0.1466], ["O", "4e", 0.0242, 0.7374, 0.5475], ["O", "4e", 0.2313, 0.0104, 0.8595], ["O", "4e", 0.2481, 0.0046, 0.4323], ["O", "4e", 0.4939, 0.224, 0.2636]], "relaxed_in": "r²SCAN", "starting_structure": "a measured one from the Crystallography Open Database"}, "ground_state": {"method": "r²SCAN", "program": "our DFT code", "energy_above_hull_meV_per_atom": 1, "magnetic_order": "antiferromagnetic"}, "notes_on_the_results": {"notes": ["The remaining notes are on the crystal's structure and ground state.", "Without a U, the gap in r²SCAN of a compound with moments on an open d shell can be several times too narrow."]}, "run_times": {"this_property": ["Our DFT code, r²SCAN single point with density of states (26 atoms, 80 k-points, 630-point k-mesh for the density of states, spin-polarised): 2.5 min on 16 vCPUs (AMD EPYC)."]}}